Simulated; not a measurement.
{"formula": "NbV3W2", "space_group": "Cmmm", "property": "electric field gradients and quadrupole couplings", "method": {"name": "r²SCAN", "program": "dft", "known_error": "In our tests on 74 crystals, 83 quadrupole couplings of various elements lay typically 10% from the measured ones, and within 25% four times in five, though small ones can be far off."}, "notes": ["The gradients are for atoms at rest. Vzz is the tensor's principal value of largest size. A coupling is the size of eQVzz/h, for the isotope's tabulated quadrupole moment Q (Stone, IAEA, INDC(NDS)-0833, 2021). A site's number counts its element's sites in the structure's order.", "Spin–orbit coupling is left out, which can move the gradients at and beside W. In our tests it moved some heavy elements' by next to nothing, and Bi's in Bi₂Se₃ by over half.", "We haven't compared a gradient at W1, W2 and W3 with measurement, so the known error doesn't cover it."], "caution": "Some of these results are doubtful; see the notes after them.", "values": {"sites": {"Nb": {"Vzz_1e21_V_per_m2": 1.44, "asymmetry": 0.45, "Vzz_axis": "along a", "isotope": "93Nb", "quadrupole_coupling_size_MHz": 11.2, "highest_NQR_line_MHz": 1.83}, "V1": {"Vzz_1e21_V_per_m2": -1.15, "asymmetry": 0.57, "isotope": "51V", "quadrupole_coupling_size_MHz": 1.44, "highest_NQR_line_MHz": 0.299}, "V2": {"Vzz_1e21_V_per_m2": -0.73, "asymmetry": 0.37, "isotope": "51V", "quadrupole_coupling_size_MHz": 0.924, "highest_NQR_line_MHz": 0.195}, "W1": {"Vzz_1e21_V_per_m2": -3.84, "asymmetry": 0.7}, "W2": {"Vzz_1e21_V_per_m2": -1.29, "asymmetry": 0.52}, "W3": {"Vzz_1e21_V_per_m2": 2.11, "asymmetry": 0.23}}}, "structure": {"cell": {"a": 4.356, "b": 13.13, "c": 6.212}, "sites": [["Nb", "4i", 0, 0.1656, 0], ["V", "4k", 0, 0, 0.2552], ["V", "8n", 0, 0.3354, 0.2563], ["W", "2b", 0.5, 0, 0], ["W", "2c", 0.5, 0, 0.5], ["W", "4j", 0, 0.1668, 0.5]], "relaxed_in": "r²SCAN", "starting_structure": "a calculated one from the Alexandria database"}, "ground_state": {"method": "r²SCAN", "program": "dft", "energy_above_hull_meV_per_atom": 62, "magnetic_order": "none"}, "notes_on_the_results": {"notes": ["At Nb, a coarser mesh of k-points changes the gradient by 6%.", "By Löwdin's projections, Nb's d orbitals hold 4.53 electrons, and dxy + dx²−y² − (dxz + dyz)/2 − dz² is −0.01, with z along the axis of Vzz. These counts move charge from anions to cations, so they compare only between sites with like neighbours, and to about 0.03 electron. A positive imbalance makes Vzz more positive, but uneven p orbitals, which aren't counted, often outweigh it.", "At V1, V2, W1, W2 and W3, a coarser mesh of k-points may change the gradient by up to a quarter, or by 0.04 × 10²¹ V/m² where it is small."]}, "run_times": {"this_property": ["r²SCAN single point with electric field gradients (12 atoms, 1,050 k-points): 22 s on 16 vCPUs (Intel Xeon).", "r²SCAN single point with electric field gradients (12 atoms, 480 k-points): 47 s on 4 vCPUs (Intel Xeon).", "r²SCAN single point (12 atoms, 480 k-points): 39 s on 4 vCPUs (AMD EPYC).", "Together these used 12 vCPU-minutes."]}}